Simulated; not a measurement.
{"series": "Ions by the loss of H from SiHₙ(CF3), in the gas", "what_changes": "the number of H ligands, n", "about": "These values are gathered from the members' own records, and the series may have further members that aren't given here. A pair of members is compared in the methods that have both. The methods disagree on it if two put it in opposite orders, each by more than any stated margin, and it's otherwise too close to tell if one is within that margin. Signs are counted likewise. A percentage is null where the mean size is within the margin. Agreement between methods doesn't show that they're right.", "quantities": [{"quantity": "the threshold at 0 K of dissociative attachment, with the electron on what is lost, in eV", "methods_and_checks": ["A threshold is the least energy that an electron has to bring for the parts at rest, with no barrier or resonance calculated, and a negative one means that the step gives out energy. Single points in PySCF, in a triple-zeta basis with diffuse functions (quadruple zeta for CCSD(T)), on ωB97X-D3(BJ) structures, with a shared spin–orbit shift and, unless the value is vertical, zero-point energy. A member may never have been made. Each ion has the lowest form that any start reached. Other isomers weren't searched for, and may lie lower. Thresholds of attachment aren't checked against measurements."], "members": [{"member": "e⁻ + SiH(CF3) → Si(CF3) + H⁻", "ωB97M-V": 2.54, "PBE0-D3(BJ)": 2.52, "r²SCAN-D4": 2.44, "B2GP-PLYP-D3(BJ)": 2.66, "CCSD(T)": 2.55}, {"member": "e⁻ + SiH2(CF3) → SiH(CF3) + H⁻", "ωB97M-V": 1.94, "PBE0-D3(BJ)": 2.34, "r²SCAN-D4": 2.42, "B2GP-PLYP-D3(BJ)": 2.33, "CCSD(T)": 2.09}, {"member": "e⁻ + SiH3(CF3) → SiH2(CF3) + H⁻", "ωB97M-V": 3.21, "PBE0-D3(BJ)": 3.17, "r²SCAN-D4": 3.08, "B2GP-PLYP-D3(BJ)": 3.37, "CCSD(T)": 3.24}], "agreement": {"margin": 0.05, "all methods": {"on_each_member's_sign": {"agree": 3, "disagree": 0}, "on_each_pair's_order": {"agree": 2, "disagree": 0, "too_close_to_tell": 1}}, "PBE0-D3(BJ) against ωB97M-V": {"on_each_member's_sign": {"agree": 3, "disagree": 0}, "on_each_pair's_order": {"agree": 3, "disagree": 0}, "mean_difference": 0.113, "mean_absolute_difference_as_percent_of_the_mean_size": 6.0, "mean_absolute_difference_in_changes_between_members_as_percent_of_their_mean_size": 34.6}, "r²SCAN-D4 against ωB97M-V": {"on_each_member's_sign": {"agree": 3, "disagree": 0}, "on_each_pair's_order": {"agree": 2, "disagree": 0, "too_close_to_tell": 1}, "mean_difference": 0.0833, "mean_absolute_difference_as_percent_of_the_mean_size": 9.2, "mean_absolute_difference_in_changes_between_members_as_percent_of_their_mean_size": 48.0}, "B2GP-PLYP-D3(BJ) against ωB97M-V": {"on_each_member's_sign": {"agree": 3, "disagree": 0}, "on_each_pair's_order": {"agree": 3, "disagree": 0}, "mean_difference": 0.223, "mean_absolute_difference_as_percent_of_the_mean_size": 8.7, "mean_absolute_difference_in_changes_between_members_as_percent_of_their_mean_size": 21.3}, "CCSD(T) against ωB97M-V": {"on_each_member's_sign": {"agree": 3, "disagree": 0}, "on_each_pair's_order": {"agree": 3, "disagree": 0}, "mean_difference": 0.0633, "mean_absolute_difference_as_percent_of_the_mean_size": 2.5, "mean_absolute_difference_in_changes_between_members_as_percent_of_their_mean_size": 11.0}}}, {"quantity": "the threshold at 0 K of dissociative ionisation, in eV", "methods_and_checks": ["A threshold is the least energy that an electron has to bring for the parts at rest, with no barrier or resonance calculated, and a negative one means that the step gives out energy. Single points in PySCF, in a triple-zeta basis with diffuse functions (quadruple zeta for CCSD(T)), on ωB97X-D3(BJ) structures, with a shared spin–orbit shift and, unless the value is vertical, zero-point energy. A member may never have been made. Each ion has the lowest form that any start reached. Other isomers weren't searched for, and may lie lower. The check that follows covers only the members that are marked as within it. On 16 measured thresholds of dissociative ionisation (of halomethanes, three hydrides and three carbonyls), ωB97M-V is off by a mean of 0.25 eV (2.1%), which passes the limit of 3% that was set beforehand, as do its trends."], "members": [{"member": "e⁻ + SiH(CF3) → Si(CF3)⁺ (rearranged) + H + 2 e⁻", "note": "Si(CF3)⁺ has 1 stretched or broken C–F bond (2.72 Å) and 1 new Si–F contact at a bonding distance (1.57 Å). So this value isn't comparable with an intact ion's.", "ωB97M-V": 9.68, "PBE0-D3(BJ)": 9.88, "r²SCAN-D4": 9.88, "B2GP-PLYP-D3(BJ)": 9.72, "CCSD(T)": 9.85}, {"member": "e⁻ + SiH2(CF3) → SiH(CF3)⁺ + H + 2 e⁻", "ωB97M-V": 12.23, "PBE0-D3(BJ)": 12.26, "r²SCAN-D4": 12.35, "B2GP-PLYP-D3(BJ)": 12.29, "CCSD(T)": 12.45}, {"member": "e⁻ + SiH3(CF3) → SiH2(CF3)⁺ (rearranged) + H + 2 e⁻", "note": "SiH2(CF3)⁺ has 1 stretched or broken C–F bond (2.76 Å) and 1 new Si–F contact at a bonding distance (1.57 Å). So this value isn't comparable with an intact ion's.", "ωB97M-V": 10.57, "PBE0-D3(BJ)": 10.64, "r²SCAN-D4": 10.6, "B2GP-PLYP-D3(BJ)": 10.5, "CCSD(T)": 10.61}], "agreement": {"margin": 0.05, "all methods": {"on_each_member's_sign": {"agree": 3, "disagree": 0}, "on_each_pair's_order": {"agree": 3, "disagree": 0}}, "PBE0-D3(BJ) against ωB97M-V": {"on_each_member's_sign": {"agree": 3, "disagree": 0}, "on_each_pair's_order": {"agree": 3, "disagree": 0}, "mean_difference": 0.1, "mean_absolute_difference_as_percent_of_the_mean_size": 0.9, "mean_absolute_difference_in_changes_between_members_as_percent_of_their_mean_size": 6.7}, "r²SCAN-D4 against ωB97M-V": {"on_each_member's_sign": {"agree": 3, "disagree": 0}, "on_each_pair's_order": {"agree": 3, "disagree": 0}, "mean_difference": 0.117, "mean_absolute_difference_as_percent_of_the_mean_size": 1.1, "mean_absolute_difference_in_changes_between_members_as_percent_of_their_mean_size": 6.7}, "B2GP-PLYP-D3(BJ) against ωB97M-V": {"on_each_member's_sign": {"agree": 3, "disagree": 0}, "on_each_pair's_order": {"agree": 3, "disagree": 0}, "mean_difference": 0.01, "mean_absolute_difference_as_percent_of_the_mean_size": 0.5, "mean_absolute_difference_in_changes_between_members_as_percent_of_their_mean_size": 5.1}, "CCSD(T) against ωB97M-V": {"on_each_member's_sign": {"agree": 3, "disagree": 0}, "on_each_pair's_order": {"agree": 3, "disagree": 0}, "mean_difference": 0.143, "mean_absolute_difference_as_percent_of_the_mean_size": 1.3, "mean_absolute_difference_in_changes_between_members_as_percent_of_their_mean_size": 7.1}}}, {"quantity": "the threshold at 0 K of dissociative attachment, with the electron on what remains, in eV", "methods_and_checks": ["A threshold is the least energy that an electron has to bring for the parts at rest, with no barrier or resonance calculated, and a negative one means that the step gives out energy. Single points in PySCF, in a triple-zeta basis with diffuse functions (quadruple zeta for CCSD(T)), on ωB97X-D3(BJ) structures, with a shared spin–orbit shift and, unless the value is vertical, zero-point energy. A member may never have been made. Each ion has the lowest form that any start reached. Other isomers weren't searched for, and may lie lower. Thresholds of attachment aren't checked against measurements."], "members": [{"member": "e⁻ + SiH(CF3) → Si(CF3)⁻ + H", "ωB97M-V": 1.54, "PBE0-D3(BJ)": 1.15, "r²SCAN-D4": 1.07, "B2GP-PLYP-D3(BJ)": 1.35, "CCSD(T)": 1.38}, {"member": "e⁻ + SiH2(CF3) → SiH(CF3)⁻ + H", "ωB97M-V": 1.05, "PBE0-D3(BJ)": 1.05, "r²SCAN-D4": 1.09, "B2GP-PLYP-D3(BJ)": 1.11, "CCSD(T)": 1.06}, {"member": "e⁻ + SiH3(CF3) → SiH2(CF3)⁻ + H", "ωB97M-V": 1.68, "PBE0-D3(BJ)": 1.66, "r²SCAN-D4": 1.69, "B2GP-PLYP-D3(BJ)": 1.76, "CCSD(T)": 1.72}], "agreement": {"margin": 0.05, "all methods": {"on_each_member's_sign": {"agree": 3, "disagree": 0}, "on_each_pair's_order": {"agree": 2, "disagree": 0, "too_close_to_tell": 1}}, "PBE0-D3(BJ) against ωB97M-V": {"on_each_member's_sign": {"agree": 3, "disagree": 0}, "on_each_pair's_order": {"agree": 3, "disagree": 0}, "mean_difference": -0.137, "mean_absolute_difference_as_percent_of_the_mean_size": 9.6, "mean_absolute_difference_in_changes_between_members_as_percent_of_their_mean_size": 61.9}, "r²SCAN-D4 against ωB97M-V": {"on_each_member's_sign": {"agree": 3, "disagree": 0}, "on_each_pair's_order": {"agree": 2, "disagree": 0, "too_close_to_tell": 1}, "mean_difference": -0.14, "mean_absolute_difference_as_percent_of_the_mean_size": 12.2, "mean_absolute_difference_in_changes_between_members_as_percent_of_their_mean_size": 81.0}, "B2GP-PLYP-D3(BJ) against ωB97M-V": {"on_each_member's_sign": {"agree": 3, "disagree": 0}, "on_each_pair's_order": {"agree": 3, "disagree": 0}, "mean_difference": -0.0167, "mean_absolute_difference_as_percent_of_the_mean_size": 7.7, "mean_absolute_difference_in_changes_between_members_as_percent_of_their_mean_size": 42.9}, "CCSD(T) against ωB97M-V": {"on_each_member's_sign": {"agree": 3, "disagree": 0}, "on_each_pair's_order": {"agree": 3, "disagree": 0}, "mean_difference": -0.0367, "mean_absolute_difference_as_percent_of_the_mean_size": 4.9, "mean_absolute_difference_in_changes_between_members_as_percent_of_their_mean_size": 31.7}}}]}